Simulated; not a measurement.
{"material": "amorphous SiO₂/largely crystalline HfO₂ with an oxide layer of 75% U and 25% B", "family": "dipole layers between amorphous silica and largely crystalline hafnia", "design": {"dopant": "U", "codopant": "B", "share": 25}, "added_cations_1e14_per_cm2": {"B": 1.81, "U": 5.44}, "method": "Learned potentials made this structure. NEP89 quenched the two films, and PET-MAD relaxed them, and then, with every mass set to 25 u, melted the middle of the stack at 5000 K, held it at 3200 K for 4.5 ps, cooled it to 1400 K in 9 ps and then to 100 K, and relaxed it. r²SCAN at 500 eV (PAW, Γ point, dipole correction) then relaxed it for up to 12 steps, towards 0.12 eV/Å. Atoms tagged 0 stayed where the potentials put them, and those tagged 2 moved as one body. The undoped stacks' and crystalline oxides' values were calculated beforehand in the DFT code, with the same PAW files. A threshold shift is the vacuum step of a blank, which is the same stack with a layer of HfO₂, less this stack's.", "check_against_measurements": "This method missed its check: for six elements, differences between mean shifts were 0.32 V off, where 0.25 was allowed and predicting no change gives 0.44. That supports a large change's direction, and not its size. The other quantities are unchecked. No measured shift was compared for B. No measured shift was compared for U.", "limits": "There is no silicon channel, gate metal or fixed charge, and the layer was put at the interface by hand. The potentials have no explicit long-range electrostatics. PET-MAD's energies favour large dipoles more than r²SCAN's do, so it probably exaggerates differences between layers. The slab's free faces can set its gap. The melt's height is fixed by an assumed volume for each oxide, which the added thickness mostly repeats.", "note": "This is one small glass. Its step scatters from glass to glass by 0.6 to 1.2 V, depending on the layer, so only the mean of many is a prediction. A state's shares are as the DFT code divides it among the atoms, and another division would give other shares.", "zero_of_the_shifts": "The blank only adds HfO₂ to HfO₂, which should shift nothing, yet its vacuum step lies 0.26 ± 0.05 V from that of the stack with no layer, for an unknown cause. So the zero of these shifts is unsure by about that much, and those from the blank were mostly more negative than the measured ones.", "threshold_shift_of_all_cells_V": {"mean": -0.336, "standard_error": 0.064, "cells": 117, "mean_from_the_stack_with_no_layer": -0.076}, "r2SCAN": {"vacuum_step_hafnia_less_silica_eV": 0.053, "slab_gap_eV": 0.624, "highest_filled_state_shares": {"Si": 0.0, "O": 0.95, "Hf": 0.05, "U": 0.0, "B": 0.0}, "lowest_empty_state_shares": {"Si": 0.0, "O": 0.1, "Hf": 0.0, "U": 0.9, "B": 0.0}, "threshold_shift_V": -1.885, "largest_force_left_eV_per_angstrom": 0.265, "dopants": {"B": {"effective_coordination_number": 2.92, "oxygen_bond_angstrom": 1.369, "share_of_its_oxygens_on_Si": 0.17, "share_of_its_oxygens_on_Hf": 0.5}, "U": {"effective_coordination_number": 3.67, "oxygen_bond_angstrom": 1.949, "share_of_its_oxygens_on_Si": 0.32, "share_of_its_oxygens_on_Hf": 0.36}}, "Si_O_Si_bridges": 40, "oxygens_on_one_Si": 16, "O_O_bonds": 0}, "structure_from_the_learned_potentials": {"cell_angstrom": [10.5, 10.5, 30.0], "elements": "Si O O O O Si O Si O O O O O O O O Si O O O O Si Si O Si Si Si Si O O O O O O O O O Si O O O Si Si O O O Si O Si Si Si Si O O Si O O O O O O O Si Si O O Si Si O Si O O Hf O O O Hf O O Hf O Hf Hf Hf O O O Hf Hf Hf O O O O O O O O O O O Hf O Hf Hf O O O Hf Hf O Hf O Hf O O O O O Hf Hf O O O O O Hf O O O O Hf Hf O Hf O O O O O O O Hf Hf O O O O O O U O O U O O O B O O O U U U B O O O O U O O O", "tags": "11111001100110100000000001110111011111111100100110011011011010110000000121211111112121121212121212212222112111111121222221222111221221112222122211111111111111111111111111111", "positions_angstrom": [[4.67, 0.078, 18.404], [5.213, 1.205, 14.28], [9.624, 4.948, 14.644], [1.09, 4.555, 16.845], [4.025, 10.351, 10.375], [8.188, 0.898, 6.758], [1.486, 5.811, 5.109], [2.613, 9.788, 10.91], [10.442, 7.155, 11.31], [5.612, 6.841, 7.105], [10.018, 4.666, 8.368], [7.007, 4.609, 11.794], [8.034, 7.725, 15.538], [2.063, 1.444, 7.729], [8.884, 9.028, 10.2], [3.98, 1.221, 5.78], [5.26, 0.381, 6.351], [0.76, 6.857, 7.424], [5.217, 0.581, 7.951], [10.128, 4.132, 5.862], [8.543, 2.496, 7.084], [6.962, 6.324, 7.904], [1.515, 7.2, 6.018], [6.756, 0.891, 5.946], [4.861, 9.972, 9.06], [1.482, 6.878, 10.932], [9.796, 1.964, 10.717], [4.365, 5.019, 15.247], [9.312, 0.175, 5.783], [5.094, 6.334, 11.621], [7.418, 3.981, 15.221], [2.388, 6.056, 12.047], [3.102, 7.544, 6.232], [5.107, 10.402, 16.838], [1.532, 2.973, 13.569], [2.341, 8.217, 10.693], [6.282, 9.438, 9.664], [8.931, 3.474, 14.698], [1.541, 0.083, 10.031], [10.193, 1.506, 9.193], [6.543, 5.742, 9.399], [7.493, 3.092, 12.006], [1.259, 4.335, 5.822], [4.125, 8.691, 8.366], [1.518, 5.843, 9.693], [7.865, 5.227, 7.038], [2.407, 1.551, 6.098], [7.732, 7.048, 11.474], [9.048, 8.015, 11.461], [0.943, 5.465, 8.245], [9.067, 4.085, 7.117], [7.756, 9.161, 9.05], [6.161, 2.224, 12.31], [0.387, 9.993, 7.648], [9.419, 10.473, 13.204], [8.157, 0.404, 14.11], [1.448, 0.438, 5.403], [8.302, 2.633, 10.671], [3.862, 7.608, 13.657], [7.754, 7.709, 8.337], [3.845, 4.857, 13.623], [8.077, 10.421, 8.103], [6.59, 5.962, 11.026], [3.909, 6.315, 12.738], [0.643, 8.482, 5.465], [5.111, 9.277, 6.026], [0.287, 9.986, 6.025], [4.492, 8.036, 6.91], [2.027, 2.975, 5.365], [0.948, 0.635, 8.649], [1.867, 4.512, 7.325], [2.508, 10.118, 12.504], [8.452, 9.758, 23.353], [9.533, 2.497, 15.794], [4.571, 9.751, 24.839], [5.658, 1.186, 19.144], [10.018, 1.1, 20.707], [10.01, 9.345, 18.845], [2.056, 8.819, 19.307], [2.283, 2.637, 19.581], [8.547, 6.345, 21.275], [4.843, 8.119, 20.738], [0.618, 0.996, 24.45], [7.6, 5.54, 19.583], [7.337, 1.009, 23.07], [1.644, 4.446, 19.481], [4.031, 3.684, 18.833], [5.869, 1.004, 24.463], [5.788, 3.264, 17.915], [3.209, 6.242, 23.359], [5.831, 6.39, 20.274], [1.762, 9.744, 24.877], [6.076, 9.616, 21.113], [4.572, 6.245, 24.84], [3.516, 6.302, 21.224], [1.764, 6.241, 24.877], [0.534, 6.746, 20.557], [7.017, 6.257, 24.891], [1.767, 2.742, 24.876], [8.322, 7.466, 19.014], [4.622, 4.501, 22.875], [0.62, 7.994, 24.454], [4.618, 0.999, 22.878], [0.619, 4.494, 24.453], [6.999, 0.816, 20.734], [8.436, 1.109, 19.243], [4.575, 2.753, 24.832], [9.23, 4.409, 19.508], [9.003, 1.259, 17.345], [9.12, 8.24, 17.362], [9.306, 6.152, 16.924], [6.639, 0.327, 15.473], [0.222, 0.188, 16.571], [0.159, 4.767, 20.744], [9.864, 1.008, 22.866], [3.442, 2.92, 21.208], [9.869, 8.003, 22.87], [4.622, 7.994, 22.881], [9.822, 9.758, 24.824], [5.868, 4.504, 24.465], [8.455, 6.257, 23.359], [2.793, 9.377, 15.659], [7.34, 8.006, 23.073], [7.018, 2.755, 24.885], [7.014, 9.755, 24.882], [8.616, 9.967, 21.231], [4.522, 4.637, 20.671], [6.902, 4.968, 17.644], [2.091, 0.994, 23.062], [9.823, 6.252, 24.832], [8.399, 2.307, 21.331], [8.453, 2.758, 23.354], [3.208, 9.745, 23.36], [3.167, 9.453, 21.235], [9.64, 8.064, 20.656], [3.291, 6.074, 15.909], [9.866, 4.506, 22.869], [2.095, 7.992, 23.069], [7.339, 4.511, 23.074], [2.091, 4.493, 23.064], [0.738, 2.664, 21.037], [9.825, 2.754, 24.826], [5.87, 8.001, 24.468], [3.207, 2.746, 23.355], [2.459, 1.586, 15.757], [4.766, 3.776, 16.142], [5.738, 7.447, 16.952], [8.61, 2.988, 13.188], [9.653, 0.758, 11.787], [5.869, 9.09, 14.712], [1.366, 9.894, 17.823], [3.163, 0.776, 18.508], [3.788, 1.968, 12.668], [2.391, 0.6, 14.274], [0.363, 0.183, 13.97], [8.16, 10.024, 16.799], [0.635, 1.307, 18.864], [5.103, 1.813, 13.082], [0.492, 2.994, 11.111], [6.334, 3.87, 19.898], [7.072, 1.905, 16.872], [0.871, 5.95, 15.799], [7.628, 5.888, 15.724], [4.516, 8.099, 15.717], [1.974, 9.347, 20.631], [9.193, 8.898, 12.794], [4.631, 9.059, 18.949], [0.839, 7.097, 14.452], [0.622, 8.005, 16.982], [2.34, 3.497, 12.011], [5.65, 5.996, 14.864], [0.761, 9.765, 21.067], [3.292, 3.77, 10.54]]}, "structure_after_r2SCAN": {"cell_angstrom": [10.5, 10.5, 30.0], "elements": "Si O O O O Si O Si O O O O O O O O Si O O O O Si Si O Si Si Si Si O O O O O O O O O Si O O O Si Si O O O Si O Si Si Si Si O O Si O O O O O O O Si Si O O Si Si O Si O O Hf O O O Hf O O Hf O Hf Hf Hf O O O Hf Hf Hf O O O O O O O O O O O Hf O Hf Hf O O O Hf Hf O Hf O Hf O O O O O Hf Hf O O O O O Hf O O O O Hf Hf O Hf O O O O O O O Hf Hf O O O O O O U O O U O O O B O O O U U U B O O O O U O O O", "tags": "11111001100110100000000001110111011111111100100110011011011010110000000121211111112121121212121212212222112111111121222221222111221221112222122211111111111111111111111111111", "positions_angstrom": [[4.856, 0.148, 18.21], [5.582, 1.542, 14.184], [9.829, 5.008, 14.414], [1.306, 4.555, 16.568], [4.006, 10.378, 10.349], [8.188, 0.898, 6.758], [1.486, 5.811, 5.109], [2.603, 9.839, 10.94], [10.463, 7.104, 11.236], [5.612, 6.841, 7.105], [10.018, 4.666, 8.368], [7.084, 4.736, 11.816], [8.217, 7.802, 15.282], [2.063, 1.444, 7.729], [8.958, 9.033, 10.108], [3.98, 1.221, 5.78], [5.26, 0.381, 6.351], [0.76, 6.857, 7.424], [5.217, 0.581, 7.951], [10.128, 4.132, 5.862], [8.543, 2.496, 7.084], [6.962, 6.324, 7.904], [1.515, 7.2, 6.018], [6.756, 0.891, 5.946], [4.861, 9.972, 9.06], [1.521, 6.898, 10.889], [9.834, 2.094, 10.554], [4.578, 5.153, 15.116], [9.312, 0.175, 5.783], [5.131, 6.422, 11.535], [7.61, 4.055, 15.014], [2.461, 6.09, 11.984], [3.102, 7.544, 6.232], [5.324, 10.478, 16.653], [1.605, 3.053, 13.476], [2.327, 8.269, 10.674], [6.287, 9.434, 9.664], [9.11, 3.543, 14.488], [1.509, 0.123, 10.057], [10.222, 1.598, 9.055], [6.567, 5.734, 9.388], [7.578, 3.207, 11.857], [1.259, 4.335, 5.822], [4.125, 8.691, 8.366], [1.575, 5.833, 9.671], [7.865, 5.227, 7.038], [2.407, 1.551, 6.098], [7.757, 7.144, 11.404], [9.119, 8.032, 11.366], [0.943, 5.465, 8.245], [9.067, 4.085, 7.117], [7.759, 9.161, 9.036], [6.217, 2.34, 12.024], [0.387, 9.993, 7.648], [9.416, 10.564, 12.927], [8.203, 0.495, 13.841], [1.448, 0.438, 5.403], [8.404, 2.878, 10.49], [3.938, 7.723, 13.563], [7.754, 7.709, 8.337], [3.933, 4.965, 13.551], [8.077, 10.421, 8.103], [6.63, 6.036, 10.995], [3.97, 6.417, 12.667], [0.643, 8.482, 5.465], [5.111, 9.277, 6.026], [0.287, 9.986, 6.025], [4.492, 8.036, 6.91], [2.027, 2.975, 5.365], [0.948, 0.635, 8.649], [1.867, 4.512, 7.325], [2.55, 10.191, 12.517], [8.653, 9.884, 23.086], [9.741, 2.538, 15.543], [4.772, 9.877, 24.572], [5.816, 1.277, 18.924], [10.193, 1.246, 20.458], [10.218, 9.572, 18.457], [2.225, 8.826, 19.053], [2.472, 2.789, 19.312], [8.735, 6.481, 21.01], [5.024, 8.196, 20.492], [0.818, 1.123, 24.183], [7.814, 5.664, 19.361], [7.538, 1.135, 22.803], [1.906, 4.62, 19.266], [4.242, 3.746, 18.576], [6.07, 1.13, 24.197], [6.023, 3.338, 17.724], [3.41, 6.368, 23.092], [6.024, 6.503, 19.98], [1.963, 9.87, 24.61], [6.266, 9.698, 20.803], [4.772, 6.372, 24.574], [3.715, 6.424, 20.955], [1.965, 6.368, 24.611], [0.729, 6.894, 20.296], [7.218, 6.384, 24.624], [1.968, 2.869, 24.61], [8.561, 7.6, 18.749], [4.822, 4.628, 22.609], [0.821, 8.121, 24.188], [4.819, 1.125, 22.611], [0.82, 4.62, 24.186], [7.183, 0.909, 20.509], [8.604, 1.19, 18.998], [4.776, 2.88, 24.566], [9.464, 4.558, 19.247], [9.326, 1.337, 17.171], [9.317, 8.346, 17.081], [9.508, 6.243, 16.678], [6.84, 0.501, 15.328], [0.696, 0.347, 16.162], [0.381, 4.911, 20.498], [10.065, 1.135, 22.599], [3.629, 3.041, 20.938], [10.07, 8.129, 22.604], [4.823, 8.12, 22.614], [10.023, 9.884, 24.557], [6.069, 4.63, 24.199], [8.656, 6.384, 23.092], [2.959, 9.592, 15.582], [7.541, 8.132, 22.806], [7.218, 2.881, 24.619], [7.215, 9.882, 24.616], [8.819, 10.078, 20.959], [4.703, 4.759, 20.421], [7.154, 5.084, 17.397], [2.292, 1.12, 22.795], [10.024, 6.378, 24.565], [8.599, 2.43, 21.056], [8.654, 2.885, 23.088], [3.408, 9.871, 23.093], [3.347, 9.555, 20.955], [9.823, 8.18, 20.425], [3.547, 6.226, 15.827], [10.067, 4.632, 22.603], [2.296, 8.119, 22.802], [7.54, 4.637, 22.808], [2.292, 4.62, 22.797], [0.934, 2.795, 20.736], [10.026, 2.88, 24.559], [6.071, 8.128, 24.201], [3.408, 2.872, 23.088], [2.881, 1.833, 15.554], [5.013, 3.909, 15.973], [6.031, 7.552, 16.678], [8.734, 3.036, 12.996], [9.563, 0.82, 11.507], [5.972, 9.254, 14.521], [1.622, 9.964, 17.587], [3.331, 0.814, 18.295], [3.893, 2.056, 12.665], [2.241, 0.81, 14.26], [0.365, 0.424, 13.65], [8.49, 10.158, 16.474], [0.76, 1.467, 18.499], [5.27, 1.975, 12.963], [0.629, 2.981, 11.006], [6.548, 3.989, 19.646], [7.329, 2.002, 16.709], [1.065, 6.008, 15.601], [7.789, 5.972, 15.541], [4.69, 8.278, 15.582], [2.159, 9.426, 20.357], [9.346, 8.96, 12.658], [4.782, 9.102, 18.66], [1.008, 7.162, 14.261], [0.813, 8.093, 16.716], [2.469, 3.539, 11.915], [5.842, 6.117, 14.622], [0.947, 9.896, 20.729], [3.481, 3.8, 10.494]]}, "run_times": ["melt and quench of 2 cells with the learned potential PET-MAD, 64 runs (173 atoms): 2,401 to 6,276 s each on 4 vCPUs (AMD EPYC, Intel Xeon).", "r²SCAN relaxation, 126 runs (173 atoms): 574 to 7,458 s each on 16 vCPUs (AMD EPYC, Intel Xeon).", "HSE06 single point, 4 runs (173 atoms): 693 to 2,666 s each on 16 vCPUs (AMD EPYC, Intel Xeon)."]}